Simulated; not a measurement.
{"defect": "interstitial Si", "place": "0.2 Å into the amorphous SiO₂ from interface 1, Si(001) under SiO₂", "stack": "SiO₂ on Si(001) (model 3)", "series": ["interstitial Si in a stack of SiO₂ on Si(001) (model 3), by its depth at interface 1, Si(001) under SiO₂"], "model": "The clean cell has 208 atoms and is 10.9 × 10.9 Å in the plane. It repeats 18 Å of Si and 12 Å of amorphous SiO₂, with no vacuum. In the plane the Si has r²SCAN's lattice constant (a = 5.444 Å). The film is one small, fully bonded network of about 2.2 g/cm³, which stands in for the glass. The channel's atoms with one, two and three bonds to O number 2, 5 and 2 at interface 1, and 2, 5 and 0 at interface 2. The cell is one of 48 networks that were annealed by switching bonds under a model of springs, with six H atoms on chosen sorts of site. The learned potential PET-MAD relaxed the lowest, and r²SCAN chose among eight for a low energy, a clean gap, a small field in the channel and a usual density. The cell was aged until 47 anneals and pushes with PET-MAD proposed nothing that r²SCAN put 0.01 eV lower. r²SCAN then relaxed its atoms and its period. A real interface has many local structures, and this is only one. The disorder of so small a cell leaves a built-in field of about 0.5 V/nm in the film, in HSE06, which shifts its levels with depth.", "method": "Plane-wave PAW DFT in our DFT code, with waves that fade out about a cutoff of 510 eV and end at 561, the one k-point (¼, ¼, ¼) and 0.01 eV of Gaussian smearing. The meta-GGA r²SCAN and the screened hybrid HSE06 each relaxed all the atoms, at a fixed lattice. The learned potential PET-MAD, which knows no charge, relaxed 74 starts near this site and proposed 30 forms. Rough neutral single points, and then the relaxed states' orbitals, suggested which charges could be stable with the Fermi level between about -1.6 and 2.7 eV on HSE06's scale below. No charge past ±4 was tried, nor past ±2 in a cell that differs from the clean one only by an O atom or an added H. r²SCAN relaxed the likeliest forms, and some that were built by rule, with the charge +4, +3, +2, +1 or 0. In each charge that it held, it also relaxed any new form among the lowest two that another learned potential found from those forms and 32 or more distortions. That search had two rounds, whose starts and forms are counted together, repeats included. The second had more and other distortions, and handed up to twice as many forms to r²SCAN. HSE06 relaxed the lowest of them and further starts, with the charge +2, +1 or 0. Each charge's lowest state was then solved again, in every functional, with a free spin and a search for lower electronic states. A charge counts only if it stays at the defect. Its periodic images are removed by this study's own solution of Komsa and Pasquarello's model, with a Gaussian charge and a fitted dipole between layers of calculated permittivity, lined up at the far atoms. As a check, HSE06 relaxed each state again in a cell of twice the area, without that search. A layer's band edges are calculated apart, in the same functional on a k-mesh, and lined up by the potential at its inner atoms. They are the bulk material's, and lack a thin layer's confinement, though a monolayer's are those of the lone sheet. A crystal's have r²SCAN's shift from spin–orbit coupling, which nothing else has, and a glass's lie in the tails of its bands. No energy has vibrations or temperature.", "known_errors": "Against 10 measured levels of dangling bonds at Si and SiC under SiO₂, HSE06 was 0.58 eV off on average (28% of the gap). That failed our check, as it did no better between like cases than predicting no change. On Si its +1/0 levels were on average 0.31 eV too low (28%), and its 0/−1 levels 0.13 eV too high (12%). On SiC those of a C adatom over a second-layer C, which may not be the measured centre, were 2.01 eV too high (62%). Against 46 measured levels of main-group defects in bulk crystals, placed in the middle of such stacks' channels, HSE06 gave a value for 43, and was 0.13 eV off on average (7% of the gap). That missed our marks, but beat predicting no change between like cases. Against 24 measured levels of transition metals placed likewise, HSE06 was 0.18 eV off on average (13% of the gap). That passed our check. Against 9 measured levels in insulators, which are less surely assigned, HSE06 gave a value for 7, and was 0.54 eV off on average (8% of the insulator's calculated gap), mostly too low. That missed our marks, but beat predicting no change between like cases. Against 36 measured valence offsets at insulators, HSE06 was 0.73 eV off on average (36% of their size), mostly too low. That missed our marks, but beat predicting no change between like cases. HSE06's isotropic hyperfine couplings were a median of 22% from 9 measured ones. That missed our marks, but beat predicting no change between like cases. This stack's HSE06 barrier for holes from Si into amorphous SiO₂, as a mean over its interfaces, is 0.69 eV (15%) under the median of 4 laboratories' measurements. This stack's HSE06 barrier for electrons from the valence edge of Si into amorphous SiO₂, as a mean over its interfaces, is 0.55 eV (13%) under the median of 2 laboratories' measurements. A 4×4 k-mesh moved r²SCAN's formation energies of seven defects by up to 0.03 eV (about 1%) in a stack on Si that is 12 Å wide, and a Si vacancy's by 0.18 eV (about 5%) in one of 11 Å. The search for forms had one round unless the method says two, and it can miss a lower one, above all in a glass. After one round, a harder search put some charge over 0.1 eV lower in r²SCAN in 18 of 70 random defects, by 0.55 eV on average (19% of those formation energies) and up to 1.3. After two, a third round did so in 8 of 50 others, by 0.47 eV on average (23% of those formation energies) and up to 1.0. A state with fewer than two unpaired electrons had our DFT code's light search for lower electronic states, and its standard one lowered none of 180 such states. In 139 defects, VASP's r²SCAN levels on the same structures differed by 0.02 eV on average (0.8% of the first layer's HSE06 gap).", "notes": ["In HSE06's charge +1 the added atom has displaced one of the stack's own, which leaves Si125 as the interstitial. ", "The defect may have further levels in its own layer's wider gap, since a charge whose orbital lies in the bands of Si can't be kept on it here.", "In charge +1 it lies 2.4 Å into the amorphous SiO₂ from interface 1, Si(001) under SiO₂.", "At a level outside the gap of Si, one of the two charges would in time give its carrier to those bands. It stays at the defect here, since this thin cell's gap is wider or its own atoms hold it."], "conventions": "Edges, levels and orbitals count from each functional's own valence edge of Si, where that layer comes nearest to the defect. A formation energy has the Fermi level there, and exchanges atoms with Si. A solid element has its r²SCAN structure, a dense k-mesh, and no spin unless it's Cr, Mn, Fe, Co or Ni. Atoms keep their numbers in the clean stack. The near atoms' places count from the defect's centre, with z across the layers. Each is at its periodic image nearest that, so a bond may cross the cell's edge. An IAO charge is an atom's charge in our DFT code's intrinsic atomic orbitals. A distortion includes any shift of whole layers against each other, which so small a cell can exaggerate.", "band_edges_eV": {"HSE06": {"Si": {"valence": 0.0, "conduction": 1.13}, "amorphous SiO₂": {"valence": -3.44, "conduction": 4.03}}, "HISS": {"Si": {"valence": 0.0, "conduction": 1.41}, "amorphous SiO₂": {"valence": -3.94, "conduction": 4.61}}, "TASK": {"Si": {"valence": 0.0, "conduction": 1.0}, "amorphous SiO₂": {"valence": -3.25, "conduction": 5.24}}, "r²SCAN": {"Si": {"valence": 0.0, "conduction": 0.76}, "amorphous SiO₂": {"valence": -2.86, "conduction": 3.5}}, "G₀W₀ from HSE06, in the bulk crystal, on HSE06's scale, with no like correction to the defect's levels": {"known_error": "G₀W₀'s edges aren't shown to be better than the hybrids'. It has no vertex terms or vibrations, its gap of Si is 1.41 eV, or 26% over the 1.12 measured at room temperature, and a start from r²SCAN made seven crystals' gaps 6 to 15% narrower.", "Si": {"valence": -0.55, "conduction": 0.86}}}, "lowest held charges as the Fermi level rises through the gap of Si": {"HSE06": ["+1", "0"], "HISS": ["+1", "0"], "TASK": ["0"], "r²SCAN": ["0"]}, "charge_transition_levels": [{"charges": "+2/+1", "eV": {"HSE06": -0.53, "HISS": -0.5, "TASK": -1.17, "r²SCAN": -0.87}, "against Si": {"under the valence edge": ["HSE06", "HISS", "TASK", "r²SCAN"]}, "in_HSE06": {"both_charges_can_be_the_lowest": true, "mass_weighted_distortion_angstrom_root_u": 18.7, "note": "The two charges differ in their bonds, so the distortion and any relaxation energy include that rebonding, which may have a barrier.", "from the edges of Si, eV": {"over_valence": -0.53, "under_conduction": 1.66}, "from the edges of amorphous SiO₂, eV": {"over_valence": 2.91, "under_conduction": 4.56}, "eV in a cell of twice the area": -0.56}}, {"charges": "+1/0", "eV": {"HSE06": 0.13, "HISS": 0.41, "TASK": -0.01, "r²SCAN": -0.07}, "against Si": {"in the gap": ["HSE06", "HISS"], "under the valence edge": ["TASK", "r²SCAN"]}, "in_HSE06": {"both_charges_can_be_the_lowest": true, "mass_weighted_distortion_angstrom_root_u": 5.5, "note": "The two charges differ in their bonds, so the distortion and any relaxation energy include that rebonding, which may have a barrier.", "from the edges of Si, eV": {"over_valence": 0.13, "under_conduction": 1.0}, "from the edges of amorphous SiO₂, eV": {"over_valence": 3.57, "under_conduction": 3.91}, "at the fixed atoms of charge +1": {"vertical_level_eV": 0.74, "relaxation_energy_eV": 0.61}, "eV in a cell of twice the area": 0.17}}], "U = E(q+1) + E(q−1) − 2E(q), in eV, by q": {"+1": {"HSE06": 0.66, "HISS": 0.92, "TASK": 1.16, "r²SCAN": 0.8}}, "charge_states": [{"charge": "+2", "in_HSE06": {"net_spin_moment_mu_B": 0, "atoms": [{"atom": "Si209", "bonds_angstrom": {"O200": 1.75, "O203": 1.76, "Si103": 2.268, "Si125": 2.301}, "bond_angles_degrees": [96.6, 103.5, 108.4, 109.8, 118.8, 119.6], "iao_charge": 0.77}, {"atom": "Si103", "bonds_angstrom": {"Si209": 2.268, "Si96": 2.292, "Si95": 2.326, "Si105": 2.368}, "bond_angles_degrees": [73.5, 95.9, 107.5, 119.5, 119.8, 138.1], "iao_charge": -0.15, "iao_charge_in_the_clean_stack": -0.19}, {"atom": "Si125", "bonds_angstrom": {"O201": 1.601, "O191": 1.62, "O152": 1.662, "Si209": 2.301}, "bond_angles_degrees": [87.6, 107.1, 107.8, 110.8, 120.6, 122.8], "iao_charge": 1.5, "iao_charge_in_the_clean_stack": 1.49}], "new_bonds_angstrom": {"Si103–Si209": 2.27, "Si125–Si209": 2.3, "O200–Si209": 1.75, "O203–Si209": 1.76}, "broken_bonds_angstrom": {"Si103–Si125": 3.93}, "largest_move_of_a_host_atom_angstrom": {"within 5 Å": 1.05, "beyond": 0.42}, "included_correction_for_periodic_images_eV": 0.37, "near_atoms_angstrom": {"Si125": [0.12, 0.2, 1.89], "H109": [1.49, -1.27, 0.08], "Si209": [-1.74, 0.78, 0.68], "O152": [-0.22, -1.38, 1.52], "O191": [1.39, 0.96, 1.21], "O203": [-2.52, -0.76, 0.36], "Si103": [-1.47, 1.92, -1.27], "Si123": [-1.64, -2.07, 1.12], "Si102": [1.95, -1.75, -1.23], "O201": [0.23, 0.4, 3.47], "Si95": [-2.51, 0.33, -2.62], "O171": [-1.5, -3.33, 0.16], "Si94": [0.22, -2.75, -2.47], "O200": [-2.93, 1.87, 1.38], "Si96": [0.24, 2.85, -2.48], "Si91": [3.01, -0.05, -2.4], "O196": [1.75, 3.46, 0.29], "Si85": [-1.17, -1.3, -3.71], "Si105": [-2.78, 3.3, 0.14]}}, "change of HSE06's formation energy in a cell of twice the area, eV": -0.01, "higher_forms_without_the_electronic_search": {"HSE06": [{"eV_higher": 0.11, "net_spin_moment_mu_B": 0, "new_bonds_angstrom": {"O203–Si209": 1.82, "O208–Si209": 1.77}}], "r²SCAN": [{"eV_higher": 0.06, "net_spin_moment_mu_B": 0, "new_bonds_angstrom": {"O203–Si209": 1.83, "O208–Si209": 1.77}}, {"eV_higher": 0.14, "net_spin_moment_mu_B": 0, "new_bonds_angstrom": {"Si103–Si209": 2.27, "Si125–Si209": 2.34, "O152–Si209": 1.61, "O200–Si209": 1.77}, "broken_bonds_angstrom": {"Si103–Si125": 4.05, "Si125–O152": 2.86}}, {"eV_higher": 0.27, "net_spin_moment_mu_B": 0, "new_bonds_angstrom": {"O190–Si209": 1.89, "O208–Si209": 1.76}}]}}, {"charge": "+1", "formation_energy_eV": {"HSE06": 2.2, "HISS": 2.02, "r²SCAN": 2.37}, "in_HSE06": {"net_spin_moment_mu_B": 1, "atoms": [{"atom": "Si209", "bonds_angstrom": {"O152": 1.596, "H109": 1.728, "Si125": 2.292, "Si103": 2.35}, "bond_angles_degrees": [94.5, 102.2, 108.4, 108.6, 115.6, 125.7], "iao_charge": 0.69}, {"atom": "Si125", "bonds_angstrom": {"O191": 1.594, "O201": 1.6, "Si209": 2.292}, "bond_angles_degrees": [111.1, 112.2, 118.7], "iao_charge": 1.1, "iao_charge_in_the_clean_stack": 1.49}, {"atom": "Si103", "bonds_angstrom": {"Si96": 2.306, "Si95": 2.34, "Si209": 2.35, "Si105": 2.429}, "bond_angles_degrees": [103.6, 104.2, 108.0, 111.7, 114.1, 114.7], "iao_charge": -0.14, "iao_charge_in_the_clean_stack": -0.19}, {"atom": "O152", "bonds_angstrom": {"Si209": 1.596, "Si123": 1.612}, "bond_angles_degrees": [159.1], "iao_charge": -0.9, "iao_charge_in_the_clean_stack": -0.92}], "new_bonds_angstrom": {"Si103–Si209": 2.35, "H109–Si209": 1.73, "Si125–Si209": 2.29, "O152–Si209": 1.6}, "broken_bonds_angstrom": {"Si103–Si125": 3.77, "Si125–O152": 3.18}, "largest_move_of_a_host_atom_angstrom": {"within 5 Å": 1.46, "beyond": 1.31}, "hirshfeld_spins": {"Si125": 0.41, "Si209": 0.16, "Si102": 0.09}, "hyperfine_couplings_MHz": [{"atom": "Si125", "isotope": "Si-29", "isotropic": -384.7, "principal_values": [-475.3, -343.2, -335.5]}, {"atom": "Si209", "isotope": "Si-29", "isotropic": -386.6, "principal_values": [-428.9, -373.5, -357.4]}, {"atom": "Si102", "isotope": "Si-29", "isotropic": -43.3, "principal_values": [-76.4, -26.9, -26.6]}, {"atom": "O201", "isotope": "O-17", "isotropic": -10.5, "principal_values": [-28.8, -2.4, -0.4]}], "localised_orbitals": [{"eV": 0.58, "spin": "down", "filling": 0.0, "share_on_the_near_atoms": 0.77, "largest_shares": {"Si209": 0.18, "Si125": 0.16, "Si102": 0.13, "H109": 0.12}}], "included_correction_for_periodic_images_eV": 0.09, "near_atoms_angstrom": {"Si209": [-0.12, 0.02, 0.35], "H109": [1.27, -0.9, -0.09], "O152": [-0.97, -1.25, 0.81], "Si103": [-1.24, 1.55, -1.04], "Si125": [0.6, 1.13, 2.22], "Si102": [1.86, -1.75, -1.34], "Si123": [-2.19, -2.31, 0.86], "O191": [2.09, 1.67, 2.03], "Si95": [-2.51, 0.19, -2.45], "Si96": [0.12, 2.74, -2.47], "O201": [0.38, 0.44, 3.65], "Si94": [0.1, -2.82, -2.46], "Si91": [2.93, -0.02, -2.45], "O203": [-3.44, -1.68, 0.1], "Si105": [-2.65, 2.94, 0.37], "O196": [1.88, 3.58, 0.21], "O171": [-1.68, -3.69, 0.21], "Si85": [-1.25, -1.36, -3.72]}}, "change of HSE06's formation energy in a cell of twice the area, eV": -0.04, "higher_forms_without_the_electronic_search": {"r²SCAN": [{"eV_higher": 0.4, "net_spin_moment_mu_B": 1, "new_bonds_angstrom": {"Si103–Si209": 2.29, "Si125–Si209": 2.33, "O152–Si209": 1.61, "O200–Si209": 1.88}, "broken_bonds_angstrom": {"Si103–Si125": 4.03, "Si125–O152": 3.22}}, {"eV_higher": 0.9, "net_spin_moment_mu_B": 1, "new_bonds_angstrom": {"Si98–Si209": 2.43, "O208–Si209": 1.6}, "broken_bonds_angstrom": {"Si98–O208": 3.11}}, {"eV_higher": 1.06, "net_spin_moment_mu_B": 1, "new_bonds_angstrom": {"O203–Si209": 1.86, "O208–Si209": 1.63}, "broken_bonds_angstrom": {"Si98–O208": 2.87}}, {"eV_higher": 1.17, "net_spin_moment_mu_B": 1, "new_bonds_angstrom": {"Si103–Si209": 2.25, "Si125–Si209": 2.25, "O200–Si209": 1.77}, "broken_bonds_angstrom": {"Si103–Si125": 3.81}}, {"eV_higher": 1.3, "net_spin_moment_mu_B": 1, "new_bonds_angstrom": {"O203–Si209": 2.12, "O208–Si209": 1.96}}, {"eV_higher": 1.38, "net_spin_moment_mu_B": 1, "new_bonds_angstrom": {"O200–Si209": 1.93, "O208–Si209": 1.89}}, {"eV_higher": 1.45, "net_spin_moment_mu_B": 1, "new_bonds_angstrom": {"O203–Si209": 1.79, "O208–Si209": 1.75}}, {"eV_higher": 2.04, "net_spin_moment_mu_B": 1, "new_bonds_angstrom": {"Si117–Si209": 2.34, "O200–Si209": 1.62}, "broken_bonds_angstrom": {"Si117–O200": 3.04}}]}}, {"charge": "0", "formation_energy_eV": {"HSE06": 2.33, "HISS": 2.43, "r²SCAN": 2.3}, "in_HSE06": {"net_spin_moment_mu_B": 0, "atoms": [{"atom": "Si209", "bonds_angstrom": {"O152": 1.647, "Si125": 2.273, "Si103": 2.333}, "bond_angles_degrees": [98.6, 101.2, 111.2], "iao_charge": 0.29}, {"atom": "Si103", "bonds_angstrom": {"Si96": 2.304, "Si209": 2.333, "Si95": 2.342, "Si105": 2.366}, "bond_angles_degrees": [96.7, 100.5, 103.4, 113.3, 116.6, 122.6], "iao_charge": -0.13, "iao_charge_in_the_clean_stack": -0.19}, {"atom": "Si125", "bonds_angstrom": {"O191": 1.594, "O201": 1.606, "Si209": 2.273}, "bond_angles_degrees": [107.1, 117.7, 127.5], "iao_charge": 1.16, "iao_charge_in_the_clean_stack": 1.49}, {"atom": "O152", "bonds_angstrom": {"Si123": 1.594, "Si209": 1.647}, "bond_angles_degrees": [160.3], "iao_charge": -0.91, "iao_charge_in_the_clean_stack": -0.92}], "new_bonds_angstrom": {"Si103–Si209": 2.33, "Si125–Si209": 2.27, "O152–Si209": 1.65}, "broken_bonds_angstrom": {"Si103–Si125": 3.56, "Si125–O152": 3.0}, "largest_move_of_a_host_atom_angstrom": {"within 5 Å": 1.44, "beyond": 1.3}, "localised_orbitals": [{"eV": -0.15, "spin": "both", "filling": 1.0, "share_on_the_near_atoms": 0.65, "largest_shares": {"Si209": 0.25, "Si125": 0.13, "Si103": 0.08, "Si105": 0.05}}], "included_correction_for_periodic_images_eV": -0.01, "near_atoms_angstrom": {"Si209": [0.0, 0.0, 0.0], "O152": [-0.9, -1.24, 0.61], "Si125": [0.58, 0.99, 1.96], "Si103": [-1.36, 1.64, -0.95], "H109": [1.63, -1.79, 0.31], "Si102": [1.92, -1.94, -1.14], "Si123": [-2.11, -2.25, 0.81], "O191": [1.97, 1.76, 2.02], "O201": [0.27, 0.46, 3.45], "Si95": [-2.52, 0.23, -2.41], "Si96": [0.05, 2.71, -2.43], "Si91": [2.86, -0.12, -2.3], "Si94": [0.14, -2.83, -2.39], "O203": [-3.44, -1.67, 0.12], "Si85": [-1.24, -1.35, -3.64], "O171": [-1.7, -3.7, 0.21], "O196": [1.93, 3.63, 0.17], "Si105": [-2.78, 3.03, 0.35]}}, "change of HSE06's formation energy in a cell of twice the area, eV": 0.0, "higher_forms_without_the_electronic_search": {"r²SCAN": [{"eV_higher": 0.86, "net_spin_moment_mu_B": 0, "new_bonds_angstrom": {"Si98–Si209": 2.4, "O208–Si209": 1.63}, "broken_bonds_angstrom": {"Si98–O208": 3.11}}, {"eV_higher": 1.23, "net_spin_moment_mu_B": 0, "new_bonds_angstrom": {"Si98–Si99": 2.36, "Si98–Si209": 2.31, "Si117–O208": 1.8, "O200–Si209": 1.79, "O203–Si209": 1.63, "O208–Si209": 1.59}, "broken_bonds_angstrom": {"Si98–O203": 2.81, "Si98–O208": 3.76, "Si99–O208": 4.77}}, {"eV_higher": 1.33, "net_spin_moment_mu_B": 0, "new_bonds_angstrom": {"Si103–Si209": 2.32, "Si125–Si209": 2.27, "O200–Si209": 1.85}, "broken_bonds_angstrom": {"Si103–Si125": 3.35}}, {"eV_higher": 1.84, "net_spin_moment_mu_B": 0, "new_bonds_angstrom": {"O203–Si209": 1.66, "O208–Si209": 1.72}, "broken_bonds_angstrom": {"Si98–O203": 2.8}}, {"eV_higher": 1.88, "net_spin_moment_mu_B": 0, "new_bonds_angstrom": {"O203–Si209": 1.87, "O208–Si209": 1.6}, "broken_bonds_angstrom": {"Si98–O208": 2.76}}, {"eV_higher": 2.02, "net_spin_moment_mu_B": 0, "new_bonds_angstrom": {"Si105–Si209": 2.3, "Si117–Si209": 2.33, "Si125–O200": 1.84, "O200–Si209": 1.61, "O208–Si209": 1.88}, "broken_bonds_angstrom": {"Si105–O200": 3.08, "Si117–O200": 2.98}}]}}], "to_add_to_HSE06's_formation_energies_eV": {"with Si from amorphous SiO₂ that is in equilibrium with the element O": 8.58}, "charges_tried_and_not_held": {"r²SCAN": {"+4": "a hole lay in the stack's own filled states, wholly or in part", "+3": "a hole lay in the stack's own filled states, wholly or in part"}}, "agreement_of_the_functionals": {"formation_energies_of_one_sign": "3 of 3"}, "run_times": ["r²SCAN relaxation in our DFT code (208 atoms): 37 s on 16 vCPUs (AMD EPYC).", "search of the defect's forms with the learned potential PET-MAD, 2 runs (209 atoms): 317 to 515 s each on 16 vCPUs (AMD EPYC).", "r²SCAN single point with a search for lower states in our DFT code (208 atoms): 67 s on 16 vCPUs (AMD EPYC).", "r²SCAN rough single points on the proposed forms in our DFT code, 8 runs (209 atoms): 48 to 113 s each on 16 vCPUs (AMD EPYC 9755, Intel Xeon 6975P-C).", "r²SCAN relaxation in our DFT code, 41 runs (208 to 209 atoms): 10 to 25 s each on one H100.", "relaxations with a learned potential, and not DFT, 6 runs (209 atoms): 5 to 21 s each on one shared H100.", "r²SCAN single point with a search for lower states in our DFT code, 4 runs (209 atoms): 10 to 23 s each on one H100.", "HSE06 relaxation in our DFT code, 2 runs (208 to 416 atoms): 17 to 32 s each on one H200.", "HSE06 single point with a search for lower states in our DFT code (208 atoms): 27 s on one H200.", "HSE06 relaxation in our DFT code, 9 runs (209 to 417 atoms): 14 to 65 s each on one H100.", "HSE06 single point with a search for lower states in our DFT code, 5 runs (209 atoms): 26 to 116 s each on one H100.", "HISS single point with a search for lower states in our DFT code, 3 runs (209 atoms): 41 to 57 s each on one H100.", "HISS single point with a search for lower states in our DFT code (208 atoms): 50 s on one H200.", "TASK single point with a search for lower states in our DFT code, 3 runs (209 atoms): 10 to 14 s each on one H100.", "TASK single point with a search for lower states in our DFT code (208 atoms): 72 s on 16 vCPUs (AMD EPYC)."]}